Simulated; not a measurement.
{"formula": "C14H13NO3S", "space_group": "P-1", "property": "relaxed structure and formation energy", "method": {"name": "r²SCAN+rVV10", "program": "dft", "known_error": "On molecular and organic crystals with hydrogen in our tests, none with a Hubbard U, it put 14 formation energies 0.1 eV per atom below their measured enthalpies, and made volumes 5% too small, on average. Its competing phases and elements may have used any of our builds. Put on one zero, their energies agreed within 0.13 meV per atom in nine of ten, but about one magnetic run in fifty ended in another state."}, "notes": ["The hull is built from a list of measured and predicted phases of these elements, in the same method. Most of those were relaxed by a learned potential and then loosely by DFT, which in a few left the potential's cell as it was.", "The formation energy leaves out zero-point energy, which matters with so much hydrogen, and in our tests those of compounds rich in N–H bonds lay 0.06 to 0.19 eV per atom below their measured enthalpies.", "The cohesive energy is relative to free atoms, and not to free molecules.", "An organic compound can lie far above the hull and still keep, since its bonds change only over high barriers.", "The groups are judged by their atoms' distances, and leave out bonds to metals.", "A label such as C1 counts that element's sites, in the structure's order.", "The formation energy is relative to graphite, H₂ molecules, O₂ molecules, N₂ molecules and orthorhombic S₈.", "Our list of phases has no other structure of this formula, so none was compared.", "In a crystal of molecules, the gap in r²SCAN+rVV10 was typically 35 to 45% narrower than by G₀W₀ in our tests."], "structure": {"cell": {"a": 5.333, "b": 10.231, "c": 10.981, "alpha": 85.43, "beta": 83.12, "gamma": 80.56}, "sites": [["C", "2i", 0.0113, 0.3904, 0.2647], ["C", "2i", 0.0732, 0.7487, 0.5503], ["C", "2i", 0.1223, 0.7027, 0.6695], ["C", "2i", 0.1181, 0.3, 0.501], ["C", "2i", 0.199, 0.4401, 0.3177], ["C", "2i", 0.2265, 0.8428, 0.4757], ["C", "2i", 0.2254, 0.0477, 0.1522], ["C", "2i", 0.2516, 0.393, 0.4366], ["C", "2i", 0.2469, 0.9275, 0.0984], ["C", "2i", 0.3474, 0.5417, 0.2568], ["C", "2i", 0.354, 0.1486, 0.8137], ["C", "2i", 0.3784, 0.0281, 0.7601], ["C", "2i", 0.4115, 0.0693, 0.2237], ["C", "2i", 0.4566, 0.8305, 0.1168], ["H", "2i", 0.0373, 0.577, 0.827], ["H", "2i", 0.0641, 0.1251, 0.1385], ["H", "2i", 0.1049, 0.9217, 0.4275], ["H", "2i", 0.1047, 0.9082, 0.0425], ["H", "2i", 0.1605, 0.2664, 0.5936], ["H", "2i", 0.1593, 0.5587, 0.0955], ["H", "2i", 0.2696, 0.7383, 0.7118], ["H", "2i", 0.1933, 0.2264, 0.8018], ["H", "2i", 0.2323, 0.0106, 0.7055], ["H", "2i", 0.3412, 0.8882, 0.5314], ["H", "2i", 0.3579, 0.7894, 0.4056], ["H", "2i", 0.3955, 0.4311, 0.479], ["H", "2i", 0.3917, 0.1632, 0.2658], ["O", "2i", 0.2564, 0.3848, 0.9564], ["O", "2i", 0.3591, 0.7009, 0.9362], ["O", "2i", 0.4903, 0.4152, 0.6953], ["N", "2i", 0.2935, 0.5903, 0.1393], ["S", "2i", 0.4818, 0.6793, 0.0473]], "relaxed_in": "r²SCAN+rVV10", "before_relaxation": {"source": "a measured one from the Crystallography Open Database", "space_group": "P-1", "cell": {"a": 5.552, "b": 10.541, "c": 11.105, "alpha": 85.65, "beta": 83.67, "gamma": 81.95}, "sites": [["C", "2i", 0.021, 0.3972, 0.2611], ["C", "2i", 0.0653, 0.7376, 0.5577], ["C", "2i", 0.1111, 0.6927, 0.6751], ["C", "2i", 0.1175, 0.3099, 0.4932], ["C", "2i", 0.2018, 0.4458, 0.3139], ["C", "2i", 0.2134, 0.833, 0.4865], ["C", "2i", 0.2313, 0.0373, 0.1551], ["C", "2i", 0.2492, 0.4, 0.431], ["C", "2i", 0.2488, 0.9214, 0.1024], ["C", "2i", 0.3492, 0.5449, 0.2546], ["C", "2i", 0.3738, 0.1487, 0.81], ["C", "2i", 0.3953, 0.0319, 0.7578], ["C", "2i", 0.4081, 0.0603, 0.2249], ["C", "2i", 0.4465, 0.8291, 0.1206], ["H", "2i", 0.0113, 0.5748, 0.8177], ["H", "2i", 0.0992, 0.1001, 0.1433], ["H", "2i", 0.109, 0.892, 0.4387], ["H", "2i", 0.1291, 0.9056, 0.0552], ["H", "2i", 0.1523, 0.2803, 0.5712], ["H", "2i", 0.1681, 0.5738, 0.1113], ["H", "2i", 0.2328, 0.7235, 0.7113], ["H", "2i", 0.2408, 0.211, 0.7985], ["H", "2i", 0.2759, 0.0157, 0.7106], ["H", "2i", 0.2844, 0.8795, 0.5415], ["H", "2i", 0.3409, 0.7882, 0.4339], ["H", "2i", 0.3709, 0.4305, 0.4676], ["H", "2i", 0.395, 0.1383, 0.2606], ["O", "2i", 0.2771, 0.3752, 0.9541], ["O", "2i", 0.3561, 0.704, 0.9407], ["O", "2i", 0.4949, 0.4136, 0.6979], ["N", "2i", 0.2974, 0.5924, 0.1383], ["S", "2i", 0.4729, 0.683, 0.0498]]}}, "values": {"formation_energy_eV_per_atom": -0.191, "energy_above_hull_meV_per_atom": 205, "cohesive_energy_eV_per_atom": 5.03, "band_gap_eV": 3.49, "gap_is_direct": true, "least_direct_gap_eV": 3.49, "density_g_per_cm3": 1.56, "volume_Å3_per_atom": 9.15, "magnetic_order": "none", "covalent_groups_of_non_metals_per_formula_unit": {"C14H13NO3S": 1}, "dimensions_of_bonding": 0, "is_polar": false, "nearest_neighbours_Å": {"H–N": 1.02, "C–H": 1.08, "C–O": 1.22, "C–C": 1.38, "O–S": 1.44}, "neighbours": {"C1, C3, C4, C7, C8, C9, C11, C12 and C13": "1 H at 1.08 Å and 2 C at 1.38 to 1.40 Å (C–C–C 119 to 121°)", "C2 and C5": "3 C at 1.40 to 1.50 Å", "C6": "3 H at 1.09 Å and 1 C at 1.50 Å", "C10": "1 O at 1.22 Å, 1 N at 1.39 Å and 1 C at 1.48 Å", "C14": "2 C at 1.39 Å (122° apart) and 1 S at 1.76 Å", "H1, H2, H3, H4, H5, H7, H8, H9, H10, H11, H12 and H13": "1 C at 1.08 to 1.09 Å", "H6": "1 N at 1.02 Å, facing 1 O at 2.32 Å (N–H···O 143°)", "O1 and O2": "1 S at 1.44 Å", "O3": "1 C at 1.22 Å", "N": "1 H at 1.02 Å, 1 C at 1.39 Å and 1 S at 1.66 Å (C–N–S 123°)", "S": "2 O at 1.44 Å (120° apart), 1 N at 1.66 Å and 1 C at 1.76 Å"}, "lowest_mixture_of_other_formulas": [{"formula": "C", "share_of_atoms": 0.414}, {"formula": "H2O", "space_group": "R-3", "share_of_atoms": 0.281, "formation_energy_eV_per_atom": -1.067, "structure_is_from": "the Materials Project"}, {"formula": "(NH4)2S", "space_group": "Fm-3m", "share_of_atoms": 0.129, "formation_energy_eV_per_atom": -0.377, "structure_is_from": "OQMD"}, {"formula": "CH4", "space_group": "I-43m", "share_of_atoms": 0.117, "formation_energy_eV_per_atom": -0.258, "structure_is_from": "the Materials Project"}, {"formula": "(NH4)2S5", "space_group": "P2_1/c", "share_of_atoms": 0.059, "formation_energy_eV_per_atom": -0.3, "structure_is_from": "the Materials Project"}], "energy_above_that_mixture_meV_per_atom": 205}, "measured": ["Measured at 299 K: a = 5.552 Å, b = 10.541 Å, c = 11.105 Å, α = 85.65°, β = 83.67° and γ = 81.95° (Suchetan et al., Acta Crystallographica E, 2010; COD 2226382). The relaxed volume is 8.3% smaller. In the measured cell, the relaxed fractional coordinates put every atom but H within 0.17 Å of its measured place, and every H within 0.35 Å. A measured place of H is often rough, above all where it was found with X-rays, which hardly see H and put it too near the atom that it is bonded to."], "notes_on_the_results": {"notes": ["DFT reaches this structure both by itself and after a learned potential has taken the relaxation's first steps. No distortion of lower symmetry was looked for, except any that an order of spins or orbitals brings, so the crystal may be unstable against one.", "Its volume ends 8% smaller than in the measured structure from which it began. The calculation leaves out thermal and zero-point expansion.", "The strongest bonds, judged by their lengths, form separate C₁₄H₁₃O₃NS groups, and the shortest contact between those is H–H at 2.05 Å. Between atoms other than H it is O–N at 3.07 Å.", "No moments survive from a start with parallel spins.", "The band gap is direct, at the zone-boundary point k = (0.5, 0, 0). The valence bands are as high at a point near k = (0.44, 0.02, 0.49), to within 0.01 eV. Here k is in the reciprocal axes of the conventional cell."]}, "run_times": {"relaxation_and_ground_state": ["The learned potential PET-MAD, first guess at the structure, which DFT may not use (64 atoms): 42 s on 4 vCPUs (AMD EPYC).", "r²SCAN+rVV10 single point, 2 runs (64 atoms, 16 k-points, spin-polarised): 16 to 17 s each on 16 vCPUs (Intel Xeon).", "r²SCAN+rVV10 relaxation, 4 runs (64 atoms): from 16 s (20 k-points, 2 steps) to 43 s (16 k-points, 14 steps) on 16 vCPUs (Intel Xeon), summing to 1.8 min.", "r²SCAN+rVV10 single point with band energies, 3 runs (64 atoms, 20 k-points): from 19 s (bands at 29 k-points) to 37 s (bands at 75 k-points) on 16 vCPUs (Intel Xeon), summing to 76 s.", "Together these used 61 vCPU-minutes."]}}